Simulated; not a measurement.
{"formula": "ZnTi2Se4", "space_group": "Fd-3m", "property": "band gap", "method": {"name": "HSE06, without phonons or spin–orbit coupling", "program": "dft", "known_error": "In our tests on 44 magnetic insulators of 3d metals, HSE06 missed the measured gap, mostly an edge of absorption, by 0.7 eV on average, and was usually too wide."}, "notes": ["The least direct gap is taken within one spin.", "HSE06's band edges were sought on its k-mesh, at points where the ground state's bands lie at or near their edges, and where its own levels pointed to a narrower gap. So a place that symmetry doesn't fix is usually taken from those bands, and is only rough.", "HSE06 can hold up moments and open a false gap in a compound that is really a metal, as many with one d electron or a mixed valence are.", "Coordinates of k are in the reciprocal axes of the conventional cell.", "The remaining notes are on the crystal's structure and ground state.", "Without a U, r²SCAN can turn an insulating sulfide or selenide with moments into a metal, as r²SCAN did GaV₄S₈ in our tests, though most such metals had no gap in HSE06 either.", "r²SCAN can give a metal moments that are too large, or that the real one lacks, and can choose the wrong order."], "caution": "The crystal's structure or ground state is in some doubt; see the notes after the results.", "structure": {"origin_choice": 2, "cell": {"a": 10.707}, "sites": [["Zn", "8a", 0.125, 0.125, 0.125], ["Ti", "16d", 0.5, 0.5, 0.5], ["Se", "32e", 0.256, 0.256, 0.256]], "relaxed_in": "r²SCAN", "starting_structure": "a calculated one from the Alexandria database"}, "values": {"band_gap_eV": 0.87, "gap_type": "indirect", "valence_top_at": "near k = (0.47, 0.47, 0)", "conduction_bottom_at": "Γ", "least_direct_gap_eV": 0.95, "least_direct_gap_at": "Γ", "sizes_of_the_largest_moments_within_atomic_spheres_μB": {"Ti": 0.86}}, "ground_state": {"method": "r²SCAN", "program": "dft", "energy_above_hull_meV_per_atom": 31, "band_gap_eV": 0.0, "magnetic_order": "ferromagnetic"}, "notes_on_the_results": {"notes": ["Both edges belong to the majority spin.", "The structure was relaxed as a metal's, since r²SCAN leaves it no gap.", "The remaining notes are on the crystal's structure and ground state.", "The Ti ions lie on a symmetry axis and, by a rough count from the net moment, may have their d level partly filled, and no run started from a Jahn–Teller distortion that alternates from ion to ion. So r²SCAN could have missed a gap that needs such a distortion, or an order of the orbitals or charges."]}, "run_times": {"this_property": ["HSE06 single point with band energies, 2 runs (14 atoms, 4×4×4 k-mesh, bands at 2 k-points, spin-polarised): 68 to 72 s each on 16 vCPUs (AMD EPYC).", "HSE06 single point with band energies (14 atoms, 4×4×4 k-mesh, bands at 2 k-points, spin-polarised): 34 s on 32 vCPUs (AMD EPYC).", "PBEsol+U single point, 2 runs (14 atoms, 2×2×2 k-mesh, spin-polarised): 6 to 7 s each on 4 vCPUs (Intel Xeon).", "PBEsol+U search for the lowest filling of the orbitals (14 atoms, 2×2×2 k-mesh, spin-polarised, light settings): 81 s on 4 vCPUs (Intel Xeon).", "Together these used 62 vCPU-minutes."]}}